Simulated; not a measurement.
{"formula": "Cs4Rb3AgCl8", "space_group": "C2/m", "property": "relaxed structure and formation energy", "method": {"name": "r²SCAN+rVV10", "program": "dft"}, "notes": ["The hull is built from a list of measured and predicted phases of these elements, in the same method. Most of those were relaxed by a learned potential and then loosely by DFT, which in a few left the potential's cell as it was.", "In our tests the cohesive energies of 22 transition metals missed by 0.4 eV per atom on average, and a compound carries its elements' errors in proportion.", "A label such as Cs1 counts that element's sites, in the structure's order.", "The formation energy is relative to bcc Cs, bcc Rb, fcc Ag and Cl₂ molecules.", "Our list of phases has no other structure of this formula, so none was compared.", "r²SCAN+rVV10 puts Cu's and Ag's filled d levels too high, so such a compound's gap is typically 1 to 2 eV too narrow, and can close."], "caution": "Some of these results are doubtful; see the notes after them.", "values": {"formation_energy_eV_per_atom": -2.042, "energy_above_hull_meV_per_atom": 72, "cohesive_energy_eV_per_atom": 3.25, "band_gap_eV": 3.61, "density_g_per_cm3": 3.42, "volume_Å3_per_atom": 35.76, "magnetic_order": "none", "dimensions_of_bonding": 3, "is_polar": false, "nearest_neighbours_Å": {"Ag–Cl": 2.88, "Rb–Cl": 3.21, "Cs–Cl": 3.37}, "neighbours": {"Cs1": "6 Cl (2 at 3.44 and 4 at 3.70 Å) [CsCl₆ octahedron, angles 87 to 93°]", "Cs2 and Cs3": "6 Cl at 3.37 to 3.41 Å [CsCl₆ octahedron, angles 75 to 105°]", "Rb1 and Rb2": "6 Cl at 3.21 to 3.27 Å [RbCl₆ octahedron, angles 76 to 104°]", "Ag": "6 Cl (4 at 2.88 and 2 at 3.19 Å) [AgCl₆ octahedron, uneven bonds]", "Cl1 and Cl3": "1 Ag at 2.88 to 3.19 Å, 2 Rb at 3.21 to 3.27 Å and 3 Cs at 3.37 to 3.70 Å", "Cl2": "3 Rb (2 at 3.21 and 1 at 3.23 Å) and 3 Cs (2 at 3.37 and 1 at 3.40 Å)"}, "lowest_mixture_of_other_formulas": [{"formula": "CsCl", "space_group": "Pm-3m", "share_of_atoms": 0.5, "formation_energy_eV_per_atom": -2.341, "structure_is_from": "the Materials Project"}, {"formula": "Rb2AgCl3", "space_group": "Pnma", "share_of_atoms": 0.375, "formation_energy_eV_per_atom": -1.755, "structure_is_from": "the Materials Project"}, {"formula": "RbCl", "space_group": "Pm-3m", "share_of_atoms": 0.125, "formation_energy_eV_per_atom": -2.282, "structure_is_from": "the Materials Project"}], "energy_above_that_mixture_meV_per_atom": 72}, "structure": {"cell": {"a": 16.31, "b": 9.215, "c": 9.373, "beta": 125.67}, "sites": [["Cs", "2a", 0, 0, 0], ["Cs", "2b", 0, 0.5, 0], ["Cs", "4f", 0.25, 0.25, 0.5], ["Rb", "2c", 0, 0, 0.5], ["Rb", "4e", 0.25, 0.25, 0], ["Ag", "2d", 0, 0.5, 0.5], ["Cl", "4i", 0.259, 0, 0.2478], ["Cl", "4i", 0.244, 0, 0.756], ["Cl", "8j", 0.0052, 0.2762, 0.719]], "relaxed_in": "r²SCAN+rVV10", "before_relaxation": {"source": "a calculated one from the Alexandria database", "space_group": "C2/m", "cell": {"a": 16.83, "b": 9.409, "c": 9.523, "beta": 124.41}, "sites": [["Cs", "2a", 0, 0, 0], ["Cs", "2b", 0, 0.5, 0], ["Cs", "4f", 0.25, 0.25, 0.5], ["Rb", "2c", 0, 0, 0.5], ["Rb", "4e", 0.25, 0.25, 0], ["Ag", "2d", 0, 0.5, 0.5], ["Cl", "4i", 0.2386, 0, 0.2278], ["Cl", "4i", 0.245, 0, 0.7555], ["Cl", "8j", 0.0039, 0.2813, 0.7139]]}}, "notes_on_the_results": {"notes": ["DFT reaches this structure both by itself and after a learned potential has taken the relaxation's first steps. No distortion of lower symmetry was looked for, except any that an order of spins or orbitals brings, so the crystal may be unstable against one.", "The RbCl in the mixture lies 5 meV per atom below its usual form, which is in space group Fm-3m (COD 9009736).", "No moments survive from a start with parallel spins.", "Whether the band gap is direct is left open, since the calculated cell is nearly 4 copies of a smaller one, whose bands it folds together."], "on_the_method": {"known_error": "On compounds with a large volume per atom in our tests, it missed measured formation enthalpies by 0.06 eV per atom and volumes by 1.7% on average. Its competing phases and elements may have used any of our builds. Put on one zero, their energies agreed within 0.13 meV per atom in nine of ten, but about one magnetic run in fifty ended in another state."}}, "run_times": {"relaxation_and_ground_state": ["The learned potential PET-MAD, first guess at the structure, which DFT may not use (16 atoms): 8 s on 4 vCPUs (AMD EPYC).", "r²SCAN+rVV10 single point, 2 runs (16 atoms, 16 k-points, spin-polarised): 23 to 37 s each on 4 vCPUs (Intel Xeon).", "r²SCAN+rVV10 relaxation, 3 runs (16 atoms): from 8 s to 30 s (both of those: 16 k-points, 5 steps) on 16 vCPUs, summing to 60 s.", "r²SCAN+rVV10 single point with band energies, 2 runs (16 atoms, 16 k-points): 15 s (bands at 35 k-points) and 23 s (bands at 66 k-points) on 16 vCPUs (Intel Xeon).", "Together these used 31 vCPU-minutes."]}}